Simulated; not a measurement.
{"formula": "CoZr6N4", "space_group": "Cmcm", "property": "orbital make-up of the electronic states", "method": {"name": "r²SCAN, with Löwdin's projections of the states", "program": "our DFT code", "known_error": "In our tests on 61 crystals, our DFT code and VASP agreed within 0.05 eV on a centre and 1 point on a share nine times in ten, but another choice of orbitals often changes a share by 10 to 60% of itself, and typically moves a centre by 0.1 eV, or by 0.3 for an early metal's d and 0.7 for a metal's p."}, "notes": ["Our DFT code projects the states on free atoms' orbitals, made orthogonal by Löwdin's method, and our own script averages over energy, so counts and shares are approximate.", "A shell's centre is the mean energy of the middle 80% of its filled states, over all its element's atoms, and its marks are the means around their 10% and 90% points. Its count includes its share of the bonds, so a formally empty shell has one too.", "What a shell has below the lowest energy that is counted, as in the 2s bands of N, O and F, is left out, so its count can be short.", "Energies are from the Fermi level, and states are counted down to −12 eV. A shell may have gaps between its marks, so its centre is a mean and needn't be a level. Weight in a distant band can pull a mark far out, and the centre too.", "Densities of states are of both spins, and are converged to about 5%, except beside narrow peaks and in dips. Those at the Fermi level are averaged over about 0.1 eV, so beside a steep edge they take in its tail.", "The rest of the states lies in shells that aren't named, such as most elements' outer s, or in no orbital, as between the atoms. Most metals' empty p shells aren't projected on, so their neighbours' counts and shares take in part of that weight.", "The remaining notes are on the crystal's structure and ground state.", "r²SCAN can give a metal moments that are too large, or that the real one lacks, and can choose the wrong order."], "caution": "The crystal's structure or ground state is in some doubt; see the notes after the results.", "values": {"filled_shells": {"Co 3d": {"electrons_per_atom": 7.8, "centre_eV": -2.12, "lower_mark_eV": -2.9, "upper_mark_eV": -1.0}, "Zr 4d": {"electrons_per_atom": 2.7, "centre_eV": -3.09, "lower_mark_eV": -5.9, "upper_mark_eV": -0.5}, "N 2p": {"electrons_per_atom": 4.1, "centre_eV": -5.12, "lower_mark_eV": -6.4, "upper_mark_eV": -3.6}}, "states_at_the_fermi_level_per_eV_per_atom": 0.4, "mean_states_per_eV_per_atom_in_ranges_from_the_fermi_level": {"−1.5 to 0 eV": 0.48, "−0.3 to 0 eV": 0.41, "0 to 0.3 eV": 0.4, "0 to 1.5 eV": 0.5}, "shares_at_the_fermi_level_percent": {"Zr 4d": 67, "Co 3d": 15, "N 2p": 8, "the rest": 9}, "states_at_the_fermi_level_per_eV_per_atom_of_its_element": {"Co 3d": 0.68, "Zr 4d": 0.49, "N 2p": 0.093}}, "structure": {"cell": {"a": 3.264, "b": 10.962, "c": 17.109}, "sites": [["Co", "4c", 0, 0.1598, 0.25], ["Zr", "4a", 0, 0, 0], ["Zr", "4c", 0, 0.8389, 0.25], ["Zr", "8f", 0, 0.2748, 0.0805], ["Zr", "8f", 0, 0.4583, 0.6552], ["N", "8f", 0, 0.094, 0.6205], ["N", "8f", 0, 0.3627, 0.5394]], "relaxed_in": "r²SCAN", "starting_structure": "a calculated one from the Alexandria database"}, "ground_state": {"method": "r²SCAN", "program": "our DFT code", "energy_above_hull_meV_per_atom": 0, "magnetic_order": "antiferromagnetic", "kind_of_order_is_decided_in_this_method": false}, "notes_on_the_results": {"notes": ["Within 1.5 eV of the Fermi level the density of states, per eV and atom and averaged over about 0.1 eV, is highest (0.73) at −1.45 eV. It stays above half of that from −2.88 to −0.78 eV, which reaches beyond those 1.5 eV. Within 1.5 eV of the Fermi level it is lowest (0.32) at −0.65 eV.", "The remaining notes are on the crystal's structure and ground state.", "The magnetic order is undecided, since the lowest states are too close to rank with confidence."]}, "run_times": {"this_property": ["Our DFT code, r²SCAN single point with density of states, 2 runs (22 atoms, 363 k-points, 1,764-point k-mesh for the density of states, spin-polarised): 12 to 16 min each on 16 vCPUs (AMD EPYC)."]}}